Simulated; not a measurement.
{"formula": "NiB", "space_group": "P2_12_12_1", "property": "Bader charges", "method": {"name": "r²SCAN, with Bader's analysis of the density", "program": "our DFT code", "known_error": "In our tests on over 100 crystals, our DFT code's and VASP's mean charges of an element differed by 0.01 e in the median, and by about 0.3 e at most, in perchlorates, where our DFT code's match a calculation with all the electrons."}, "notes": ["Sites are numbered by element in the order of the structure's list, and are given only where an element's atoms differ by 0.05 e or more.", "A Bader charge is not an oxidation state: in a salt it's usually smaller, and in an alloy it also counts how the atoms share the space.", "Our own script averages the atoms' charges, and gives any maximum of the density on a bond between two like atoms of a non-metal or metalloid to those atoms.", "Electrons between the atoms, as in an electride, count as an atom's unless the density has a maximum there."], "caution": "The crystal's structure or ground state is in some doubt; see the notes after the results.", "values": {"mean_charges_e": {"Ni": 0.2, "B": -0.2}, "charges_of_unlike_sites_e": {"B1": -0.17, "B2": -0.23}, "mean_basin_volumes_Å3": {"Ni": 8.9, "B": 6.8}}, "structure": {"cell": {"a": 4.024, "b": 4.132, "c": 7.556}, "sites": [["Ni", "4a", 0.1173, 0.0713, 0.484], ["Ni", "4a", 0.1459, 0.6172, 0.6928], ["B", "4a", 0.1106, 0.5846, 0.4178], ["B", "4a", 0.148, 0.8512, 0.2265]], "relaxed_in": "r²SCAN", "starting_structure": "a calculated one from the Alexandria database"}, "ground_state": {"method": "r²SCAN", "program": "our DFT code", "energy_above_hull_meV_per_atom": 108, "magnetic_order": "none"}, "notes_on_the_results": {"notes": ["The remaining notes are on the crystal's structure and ground state.", "Another structure of this formula, a measured one (COD 9008947) in space group Cmcm, lies 106 meV per atom below the crystal."]}, "run_times": {"this_property": ["Our DFT code, r²SCAN single point with Bader charges (16 atoms, 720 k-points): 58 s on 16 vCPUs (Intel Xeon)."]}}